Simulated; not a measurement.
{"formula": "Ca2RhAl", "space_group": "R3m", "property": "optical response and colour of a metal", "method": {"name": "r²SCAN+rVV10", "program": "dft", "known_error": "In our tests on 21 metals, its reflectance near 633 nm missed the measured one by 4 percentage points in the median, but by 19 to 28 in copper, TiN and AuAl₂, and in an earlier test by 38 in VN."}, "notes": ["The spectrum is that of independent particles, without local fields or spin–orbit coupling. The free electrons' damping isn't calculated, but taken as 0.1 eV. The transitions between bands are smeared by 0.1 eV, and their lifetimes, which would smooth peaks and dips, are left out.", "A reflectance is a flat surface's at normal incidence, and the colour is that of its mirror reflection in daylight. They and ε are means over polarisations. The film is free-standing and has that mean ε, and the sunlight is AM1.5G. The sphere is far smaller than the wavelength, and a value for a range is a mean over photon energy. The dip is the lowest clear local minimum from 390 to 750 nm, and its place is only rough.", "Local fields would change ε most for light polarised perpendicular to its layers.", "The lowest plasmon is taken as the first energy at which ε₁ rises through zero with an ε₂ under 2, or under 5 if that zero is sharp. The strongest peak of energy loss can lie far higher. Over 8 eV ε₁ often grazes zero, so the plasmon can be many eV wide, and another zero could have counted. Its energy hasn't been tested against measurement."], "structure": {"cell": {"a": 4.181, "c": 22.531}, "sites": [["Ca", "3a", 0, 0, 0], ["Ca", "3a", 0, 0, 0.1787], ["Rh", "3a", 0, 0, 0.4221], ["Al", "3a", 0, 0, 0.7562]], "relaxed_in": "r²SCAN+rVV10", "starting_structure": "a calculated one from the Alexandria database"}, "values": {"unscreened_plasma_energy_of_free_electrons_eV": 4.4, "least_unscreened_plasma_energy_over_polarisations_eV": 4.13, "polarisation_of_plasmon_and_onset": "none, as they are those of the mean ε", "lowest_plasmon_eV": 8.47, "interband_onset_eV": null, "reflectance_percent": {"450 nm": 53, "550 nm": 50, "633 nm": 52, "650 nm": 52}, "permittivity_at_633_nm": {"ε1": -4.9, "ε2": 8.5}, "dip_in_reflectance": {"wavelength_nm": 570, "reflectance_percent": 50}, "interband_ε2": {"0.5 eV": 80, "0.75 eV": 19, "1 eV": 7.7, "1.25 eV": 6.5, "1.5 eV": 11, "2 eV": 8.2, "3 eV": 5.8, "5 eV": 2.7}, "plasmonic_quality_−ε1/ε2_at_633_nm": 0.58, "colour_CIELAB": {"L*": 77, "a*": 0, "b*": -2, "C*": 2}, "sunlight_absorbed_by_an_opaque_piece_percent": 37, "daylight_through_a_10_nm_film_percent": 42, "width_of_hyperbolic_range_eV": 0.0, "absorption_of_a_small_sphere_in_water_um2_per_um3": {"400 to 700 nm": 31, "700 to 1350 nm": 12}, "mean_interband_ε2_from_800_to_2500_nm": 17}, "ground_state": {"method": "r²SCAN+rVV10", "program": "dft", "energy_above_hull_meV_per_atom": 119, "magnetic_order": "none"}, "notes_on_the_results": {"notes": ["The free electrons' plasma energy is 4.40 eV (4.5 across c and 4.1 along c). The mean ε₁ first rises through zero at 5.21 eV, but with an ε₂ of 2.5 that is too damped to count as a plasmon. With such a loss a zero counts only if its width is under a fifth of its energy, and this one's width is 2.10 eV. The lowest zero that is sharp, or has little loss, is the plasmon at 8.47 eV. By axis, the lowest plasmons are: none under 8 eV (a zero at 5.32 eV is too damped) across c and 4.58 eV (a zero at 1.78 eV is too damped) along c.", "Up to 8 eV, the mean ε₂ of the transitions between bands has a local peak of 12 at 1.6 eV. It is already over 1 at 0.3 eV, the lowest energy that is looked at, so no onset is given. A clear window, in which it stays under 1 just above the plasmon, is looked for only where the plasmon lies under 5 eV.", "At 633 nm, by axis, ε is −8.6 + 10i across c and 2.3 + 5.6i along c. Depending on the polarisation, it reflects 65% across c and 26% along c, a contrast of 38 points by the unrounded values.", "Between 0.5 and 5 eV, a small sphere of it in water absorbs with its most prominent peak at 4.16 eV, where its cross-section for each volume is 107 μm² per μm³ and ε is −2.1 + 2.7i for the polarisation that absorbs most. The sphere's plasmon needs ε₁ near −3.5 and a small ε₂.", "From 5.43 eV to 6.85 eV, ε₁ is negative for one polarisation and positive for another, and that is the widest of several such stretches. But to count as hyperbolic it has to be larger in size than ε₂ in both, and no such range is 0.05 eV wide. Within that stretch it comes nearest at 5.80 eV, where ε is −0.60 + 2.6i across c and 0.80 + 2.7i along c."]}, "run_times": {"this_property": ["r²SCAN+rVV10 single point with independent-particle optics (4 atoms, 578 k-points, 289-point k-mesh for the optics, 68 bands, k·p interpolation between the k-points): 40 s on 4 vCPUs (AMD EPYC)."]}}